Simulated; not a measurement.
{"material": "amorphous Ge₃₃Te₃₅Se₃₂", "family": "selector and phase-change alloys", "design": {"base": "Ge", "second": "Te", "second_percent": 35, "third": "Se", "third_percent": 32, "fourth": null, "fourth_percent": 0}, "nominal_atomic_percent": {"Ge": 33.0, "Se": 32.0, "Te": 35.0}, "method": "One cell of this glass, which learned potentials quenched from the melt and DFT then relaxed. One cell's values scatter about the glass's. The melts were cooled under a load, which was chosen to bring six trial glasses near their measured densities. So fast a quench leaves more disorder than a real glass has, and the composition may really crystallise or unmix. VASP then calculated the cells in r²SCAN+rVV10 at one k-point, without spin. A cell counts as relaxed if no force is over 0.15 eV/Å. A learned potential proposes how the ions follow a strain or a field, and directions in which it slides are pinned. That can leave one cell's modulus a fifth too high. The moduli are Voigt's averages, an upper bound. Neighbours are counted within 0.4 Å of the sum of their covalent radii but not across four-membered rings, and their means are over the atoms. The mean bond length averages each kind of bond's median. The formation energy is from the elements' crystals and molecules, whose runs had their own cutoff and k-meshes, with no correction. The electrons' responses are plain r²SCAN's. The spectrum is of independent electrons on a finer mesh, with the empty bands raised by HSE06's shift. Tauc's line is fitted where α is 100,000 to 400,000 per cm. The index is at 1550 nm, from that spectrum alone. The index leaves out the defects' absorption, below the Tauc gap or under 0.25 eV in r²SCAN. A nearly gapless cell's index can be a fifth from the others'.", "check_against_measurements": {"summary": "Against measurements on chalcogenide films and glasses, this method's mean error, and its root-mean-square error in a change, were: density 3% low and 4% (32 cases, and 1 with no value); Young's modulus 14% low and 20% (32 cases); index 7% high and 11% (18 cases); dielectric constant κ 4% high and 24% (8 cases, and 2 with no value); Tauc gap 22% low and 29% (27 cases). Over amorphous materials of all sorts, they were 1% high and 2% for 50 bond lengths, and 1% high and 13% for 53 coordination numbers. Between like materials the Tauc gap did no better than predicting no change. There were too few cases to judge dielectric constant κ. No formation energy or thermal conductivity was compared.", "properties": {"density": {"bar": "met", "least_change_taken_as_resolved": "10%"}, "Young's modulus": {"bar": "missed, with an error in a change of 20%, against a bar of 13% and 44% for predicting no change", "least_change_taken_as_resolved": "22%"}, "refractive index": {"bar": "missed, with an error in a change of 11%, against a bar of 3.5% and 22% for predicting no change", "least_change_taken_as_resolved": "13%"}, "mean bond length": {"bar": "missed, with an error in a change of 2.7% among films, against a bar of 2% and 22% for predicting no change", "least_change_taken_as_resolved": "4%"}, "mean coordination number": {"bar": "missed, with an error in a change of 13% (15% among films), against a bar of 10% and 69% for predicting no change", "least_change_taken_as_resolved": "17%"}}, "failed": {"Tauc gap, between like materials": "an error in a change of 29%, against a bar of 9% and 24% for predicting no change"}}, "atoms_in_the_cell": {"Ge": 33, "Se": 32, "Te": 35}, "density_g_per_cm3": 4.915, "youngs_modulus_gpa": 19.845, "mean_coordination": 2.62, "mean_bond_length_angstrom": 2.52, "formation_energy_ev_per_atom": -0.065, "static_dielectric_constant": 15.379, "refractive_index": 3.321, "tauc_gap_ev": 0.86, "bulk_modulus_gpa": 15.627, "shear_modulus_gpa": 7.702, "electronic_dielectric_constant": 9.833, "hse06_gap_between_levels_at_gamma_ev": 1.094, "failures": [], "structure_from_the_learned_potential": {"cubic_cell_side_angstrom": 14.632, "positions_angstrom": {"Ge": [[2.875, 12.443, 0.757], [12.321, 5.203, 7.85], [5.42, 11.578, 5.881], [4.552, 2.825, 8.82], [12.768, 0.996, 9.15], [5.498, 0.85, 6.342], [11.964, 13.914, 10.686], [11.12, 7.347, 10.638], [6.036, 2.091, 12.031], [0.14, 5.495, 4.998], [13.628, 4.039, 1.907], [5.104, 5.485, 3.015], [3.256, 10.998, 2.758], [3.763, 7.833, 11.478], [13.904, 1.632, 12.986], [14.391, 10.77, 3.097], [8.73, 13.372, 1.768], [9.858, 3.638, 10.081], [4.297, 13.918, 13.133], [8.455, 3.431, 13.98], [0.138, 12.792, 8.646], [3.681, 7.997, 0.412], [11.388, 9.357, 13.245], [8.221, 6.71, 4.735], [8.839, 10.423, 9.478], [8.686, 9.893, 6.209], [4.715, 9.536, 9.127], [8.802, 6.187, 7.655], [11.249, 5.988, 14.298], [1.801, 0.066, 0.616], [9.331, 12.542, 13.001], [12.951, 11.299, 5.79], [3.58, 4.537, 5.57]], "Se": [[0.266, 5.915, 2.641], [6.661, 2.049, 8.188], [2.939, 1.215, 13.483], [11.24, 8.264, 0.671], [5.163, 13.405, 0.677], [12.749, 9.502, 4.218], [2.615, 9.561, 10.236], [5.145, 8.54, 13.236], [13.798, 14.54, 7.308], [14.593, 10.722, 7.459], [7.331, 6.266, 2.596], [8.117, 5.183, 9.655], [8.514, 2.287, 11.726], [8.467, 14.405, 14.248], [4.476, 3.583, 11.078], [1.447, 3.528, 5.463], [7.603, 10.949, 13.584], [9.182, 4.761, 5.792], [14.156, 12.82, 4.31], [5.157, 3.381, 4.196], [3.791, 6.697, 4.604], [7.136, 10.785, 4.473], [5.755, 14.466, 11.339], [14.287, 14.354, 14.341], [9.82, 8.435, 4.518], [4.105, 9.818, 6.858], [12.535, 4.992, 5.416], [12.979, 8.493, 11.659], [1.665, 9.488, 3.627], [4.04, 4.919, 7.859], [5.344, 7.31, 9.762], [13.739, 12.39, 10.808]], "Te": [[6.08, 2.529, 14.569], [6.343, 11.08, 10.442], [2.857, 11.784, 12.88], [13.92, 1.765, 3.115], [0.152, 2.036, 10.532], [11.04, 4.693, 2.166], [8.559, 5.939, 13.78], [10.889, 1.007, 4.353], [1.213, 8.272, 14.047], [2.812, 1.066, 7.759], [3.943, 5.405, 0.712], [10.564, 2.033, 8.136], [6.33, 13.266, 7.599], [9.178, 8.776, 11.803], [11.434, 0.915, 12.674], [9.428, 13.058, 10.374], [8.494, 10.804, 1.347], [0.038, 6.13, 8.729], [3.644, 12.864, 4.517], [2.729, 13.258, 9.071], [11.144, 13.428, 2.739], [2.045, 6.122, 12.307], [10.128, 2.315, 1.029], [10.989, 7.708, 7.996], [10.65, 11.971, 6.665], [14.426, 3.963, 14.055], [14.599, 11.012, 0.57], [11.82, 4.876, 11.219], [5.109, 9.281, 2.225], [0.918, 7.471, 6.515], [6.933, 0.047, 3.135], [6.729, 7.445, 6.74], [1.978, 1.634, 2.694], [8.437, 0.07, 5.434], [11.736, 11.872, 13.819]]}}, "structure_relaxed_by_dft": {"cubic_cell_side_angstrom": 14.694, "positions_angstrom": {"Ge": [[2.937, 12.516, 0.775], [12.32, 5.201, 7.82], [5.402, 11.677, 5.995], [4.517, 2.836, 8.834], [12.738, 0.958, 9.203], [5.452, 0.94, 6.292], [11.949, 13.962, 10.768], [11.208, 7.337, 10.631], [6.058, 2.093, 12.015], [0.172, 5.477, 4.985], [13.708, 4.024, 1.896], [5.13, 5.57, 3.023], [3.306, 11.088, 2.793], [3.853, 7.903, 11.549], [13.938, 1.621, 13.051], [14.456, 10.851, 3.138], [8.669, 13.428, 1.807], [9.825, 3.595, 10.095], [4.338, 13.951, 13.166], [8.452, 3.446, 14.027], [0.089, 12.864, 8.654], [3.766, 8.085, 0.442], [11.481, 9.309, 13.283], [8.228, 6.8, 4.759], [9.088, 10.484, 9.391], [8.684, 9.952, 6.346], [4.782, 9.593, 9.155], [8.79, 6.23, 7.681], [11.321, 5.971, 14.348], [1.847, 0.065, 0.623], [9.432, 12.503, 13.12], [13.005, 11.353, 5.85], [3.599, 4.588, 5.588]], "Se": [[0.306, 5.903, 2.619], [6.636, 2.094, 8.193], [2.989, 1.212, 13.542], [11.38, 8.247, 0.674], [5.259, 13.412, 0.608], [12.806, 9.576, 4.254], [2.709, 9.648, 10.313], [5.226, 8.647, 13.309], [13.776, 14.606, 7.333], [14.67, 10.775, 7.487], [7.365, 6.376, 2.61], [8.111, 5.178, 9.68], [8.559, 2.206, 11.779], [8.473, 14.388, 14.294], [4.491, 3.601, 11.097], [1.485, 3.517, 5.473], [7.754, 10.887, 13.73], [9.173, 4.824, 5.803], [14.184, 12.891, 4.374], [5.211, 3.471, 4.21], [3.788, 6.765, 4.624], [7.114, 10.852, 4.61], [5.743, 14.523, 11.329], [14.394, 14.395, 14.356], [9.836, 8.528, 4.624], [4.044, 9.945, 6.948], [12.618, 4.978, 5.414], [13.078, 8.395, 11.71], [1.696, 9.593, 3.662], [4.02, 4.942, 7.892], [5.396, 7.362, 9.8], [13.688, 12.382, 10.769]], "Te": [[6.095, 2.472, 14.558], [6.52, 11.113, 10.321], [2.87, 11.83, 12.943], [13.974, 1.751, 3.126], [0.047, 2.039, 10.582], [11.089, 4.68, 2.134], [8.602, 5.947, 13.789], [10.93, 1.044, 4.412], [1.298, 8.355, 14.122], [2.719, 1.135, 7.782], [4.048, 5.481, 0.671], [10.557, 2.009, 8.121], [6.25, 13.462, 7.663], [9.293, 8.757, 11.822], [11.469, 0.86, 12.818], [9.407, 13.12, 10.487], [8.669, 10.829, 1.422], [0.019, 6.008, 8.706], [3.655, 12.944, 4.571], [2.673, 13.37, 9.068], [11.07, 13.48, 2.811], [2.142, 6.198, 12.415], [10.104, 2.323, 1.016], [11.01, 7.747, 7.995], [10.697, 11.969, 6.784], [14.423, 3.97, 14.066], [0.023, 11.064, 0.6], [11.787, 4.833, 11.251], [5.156, 9.331, 2.341], [0.954, 7.412, 6.541], [6.942, 0.184, 3.147], [6.696, 7.473, 6.764], [1.975, 1.68, 2.667], [8.435, 0.131, 5.45], [11.876, 11.815, 13.884]]}}, "run_times": ["melt and quench on a learned NEP in LAMMPS, and an anneal on PET-MAD-S 1.6, 6 runs (100 atoms): 703 to 890 s each on 4 vCPUs (AMD EPYC, Intel Xeon).", "r²SCAN+rVV10 relaxation in VASP, 6 runs (100 atoms): 306 to 1,236 s each on 16 vCPUs (AMD EPYC, Intel Xeon).", "r²SCAN response to a field in VASP, 4 runs (100 atoms): 1,524 to 3,375 s each on 16 vCPUs (AMD EPYC, Intel Xeon).", "r²SCAN+rVV10 force constants in VASP, 4 runs (100 atoms): 516 to 772 s each on 16 vCPUs (AMD EPYC, Intel Xeon).", "r²SCAN+rVV10 elastic constants in VASP, 6 runs (100 atoms): 632 to 1,698 s each on 16 vCPUs (AMD EPYC, Intel Xeon).", "HSE06 levels in VASP, 4 runs (100 atoms): 175 to 219 s each on 16 vCPUs (AMD EPYC, Intel Xeon).", "r²SCAN optical spectrum in VASP, 4 runs (100 atoms): 480 to 839 s each on 16 vCPUs (AMD EPYC, Intel Xeon)."]}